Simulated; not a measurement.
{"formula": "Ba3Np2O7", "space_group": "I4/mmm", "property": "relaxed structure and formation energy", "method": {"name": "r²SCAN+U (U = 1 eV on Np)", "program": "dft", "known_error": "On 18 oxides and halides of Np and Pu in our tests, each left out of the fit of its elements' energies, it missed measured formation enthalpies by 0.04 eV per atom on average, but, partly against estimated enthalpies, it put some halides 0.05 to 0.27 too low."}, "notes": ["A learned potential took the relaxation's first steps, and DFT finished it. No distortion of lower symmetry was looked for, except any that an order of spins or orbitals brings, so the crystal may be unstable against one.", "The values with spin–orbit coupling rest on a further run, with no atom moved and the spins started along c. All the others leave it out.", "The hull is built from a list of measured and predicted phases of these elements, in the same method. Most of those were relaxed by a learned potential and then loosely by DFT, which in a few left the potential's cell as it was.", "The energies of the metals with a U, and of O₂, F₂ and Cl₂, each have a shift that is fitted to measured formation enthalpies.", "A label such as Ba1 counts that element's sites, in the structure's order.", "The formation energy is relative to bcc Ba, Np's fitted energy and O₂'s fitted energy.", "Our list of phases has no other structure of this formula, so none was compared.", "The moments on neptunium are the spins alone, without the orbital moment, which opposes the spin and is usually as large or larger. The real moments on neptunium, and their order, may be quite different, or they may vanish.", "Neptunium has no stable isotope, so this crystal is radioactive.", "Its gap is called direct or indirect in the zone of the magnetic cell, which is twice as large as the crystal's primitive cell and folds its bands.", "The formation energy isn't corrected for spin–orbit coupling.", "In our tests on NpO₂ and PuO₂, the gap in r²SCAN+U was 0.9 to 1.4 eV too narrow (against the measured gaps in McCleskey et al., J. Appl. Phys. 113, 013515, 2013).", "With spin–orbit coupling a gap in r²SCAN+U is usually too narrow, so it needn't be nearer the real one than the gap without.", "r²SCAN+U can choose the wrong magnetic order, or give one to a crystal that really has none."], "caution": "Some of these results are doubtful; see the notes after them.", "values": {"formation_energy_eV_per_atom": -3.317, "energy_above_hull_meV_per_atom": 26, "band_gap_eV": 2.28, "gap_is_direct": false, "least_direct_gap_eV": 2.39, "density_g_per_cm3": 7.52, "volume_Å3_per_atom": 18.37, "magnetic_order": "antiferromagnetic", "kind_of_order_is_decided_in_this_method": true, "net_moment_μB_per_formula_unit": 0.0, "band_gap_with_spin_orbit_eV": 2.08, "dimensions_of_bonding": 3, "is_polar": false, "nearest_neighbours_Å": {"Np–O": 2.22, "Ba–O": 2.51}, "neighbours": {"Ba1": "12 O (8 at 3.12 and 4 at 3.15 Å) [BaO₁₂ cuboctahedron]", "Ba2": "9 O (1 at 2.51, 4 at 2.98 and 4 at 3.16 Å)", "Np": "6 O (4 at 2.22 and 2 at 2.23 Å) [NpO₆ octahedron]", "O1": "2 Np at 2.23 Å (180° apart) and 4 Ba at 3.15 Å", "O2": "1 Np at 2.23 Å and 5 Ba (1 at 2.51 and 4 at 3.16 Å)", "O3": "2 Np at 2.22 Å (178° apart) and 4 Ba (2 at 2.98 and 2 at 3.12 Å)"}, "shortest_distances_of_other_pairs_Å": {"Ba–Np": 3.7}, "lowest_mixture_of_other_formulas": [{"formula": "BaNpO3", "space_group": "Pnma", "share_of_atoms": 0.833, "formation_energy_eV_per_atom": -3.444, "structure_is_by_analogy": true}, {"formula": "BaO", "space_group": "Fm-3m", "share_of_atoms": 0.167, "formation_energy_eV_per_atom": -2.833, "structure_is_from": "the Materials Project"}], "energy_above_that_mixture_meV_per_atom": 26}, "structure": {"cell": {"a": 4.448, "c": 22.287}, "sites": [["Ba", "2a", 0, 0, 0], ["Ba", "4e", 0, 0, 0.1873], ["Np", "4e", 0, 0, 0.4], ["O", "2b", 0, 0, 0.5], ["O", "4e", 0, 0, 0.3], ["O", "8g", 0, 0.5, 0.0981]], "relaxed_in": "r²SCAN+U (U = 1 eV on Np)", "before_relaxation": {"source": "a calculated one from the Alexandria database", "space_group": "I4/mmm", "cell": {"a": 4.438, "c": 22.393}, "sites": [["Ba", "2a", 0, 0, 0], ["Ba", "4e", 0, 0, 0.1863], ["Np", "4e", 0, 0, 0.4009], ["O", "2b", 0, 0, 0.5], ["O", "4e", 0, 0, 0.3023], ["O", "8g", 0, 0.5, 0.0976]]}}, "notes_on_the_results": {"notes": ["Through its 12 O, Ba1 shares faces with 6 Ba and 8 Np, and corners with 12 Ba. Through its 9 O, Ba2 shares faces with 5 Ba and 4 Np, edges with 4 Ba, and corners with 8 Ba and 1 Np. Through its 6 O, Np shares faces with 8 Ba, and corners with 1 Ba and 5 Np (Np–O–Np 178 to 180°).", "The relaxed crystal is itself among the listed phases, one from Alexandria.", "Occupations of the f shells' natural orbitals, out of 1 for each spin, with U = 1 eV on Np: Np, majority 0.99 × 3, 0.15, 0.14 × 2, 0.00 and minority 0.12, 0.11 × 2, 0.04 × 3, 0.00. These 5f orbitals are found without spin–orbit coupling, which would mix them, so the real states are combinations of them.", "The electrons with a U may settle in several states, and this is the lowest that a search found in this cell."]}, "run_times": {"relaxation_and_ground_state": ["The learned potential PET-OMat, first guess at the structure, which DFT may not use (12 atoms): 12 s on 4 vCPUs (AMD EPYC).", "r²SCAN+U single point, 18 runs: from 5 s (12 atoms, 49 k-points, light settings) to 2.6 min (12 atoms, 200 k-points, spin-polarised) on 4 vCPUs, summing to 14 min.", "r²SCAN+U single point, 3 runs (24 atoms, spin-polarised): from 20 s (36 k-points, light settings) to 51 s (100 k-points) on 16 vCPUs (Intel Xeon), summing to 92 s.", "r²SCAN+U search for the lowest filling of the orbitals, 2 runs (spin-polarised, light settings): 15 s (24 atoms, 9 k-points) and 2.5 min (12 atoms, 25 k-points) on 4 vCPUs (AMD EPYC).", "r²SCAN+U relaxation (12 atoms, 49 k-points, spin-polarised, 9 steps): 66 s on 4 vCPUs (AMD EPYC).", "r²SCAN+U single point with band energies, 3 runs (24 atoms, spin-polarised): from 11 s (24 k-points, bands at 10 k-points) to 74 s (100 k-points, bands at 49 k-points) on 16 vCPUs, summing to 2.1 min.", "r²SCAN+U+SOC single point with band energies, 2 runs (24 atoms, 24 k-points): 4.0 min (bands at 10 k-points) and 30 min (with a search for the band edges over many further k-points) on 16 vCPUs (Intel Xeon).", "Together these used 11 vCPU-hours."]}}